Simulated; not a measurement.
{"formula": "Li2Mn3AlO8", "space_group": "C2/m", "property": "magnetic ground state among collinear orders", "method": {"name": "r²SCAN+U (U = 1.7 eV on Mn)", "program": "dft", "known_error": "On oxides and halides with a U in our tests, it told rightly whether a magnet has a net moment or is an antiferromagnet in 158 of 184, missed measured ordered moments by 0.3 μB on average, and gave an order to 10 of 11 that really have none. Its competing phases and elements may have used any of our builds. Put on one zero, their energies agreed within 0.13 meV per atom in nine of ten, but about one magnetic run in fifty ended in another state."}, "notes": ["The moments are spins alone, and a site's is that within a sphere whose radius is about 0.4 of its atom's shortest bond.", "A label such as Mn2 counts that element's sites, in the structure's order.", "In our tests on oxides, the gap in r²SCAN with a U missed measured ones by 0.5 eV on average, and was about as often too wide as too narrow.", "With a U, an order of the d orbitals can distort a crystal far more than it really does."], "caution": "Some of these results are doubtful; see the notes after them.", "values": {"magnetic_order": "antiferromagnetic", "kind_of_order_is_decided_in_this_method": false, "net_moment_μB_per_formula_unit": 0.0, "site_moments_μB": {"Mn2": [2.67, -2.67], "Mn1": [3.37, -3.37], "O2": [0.06, -0.06], "O1": [0.03, -0.03]}, "list_of_orders": [{"order": "the ground state's order (spins opposed in none of the Mn2–Mn2 pairs at 2.85 Å, none of the Mn1–Mn2 pairs at 2.95 Å, all at 4.88 Å and all of the Mn2–Mn2 pairs at 4.95 Å)", "energy_meV_per_magnetic_atom": -0.7}, {"order": "parallel spins", "energy_meV_per_magnetic_atom": 0}, {"order": "spins opposed in half of the Mn2–Mn2 pairs at 2.85 Å, 1/4 of the Mn1–Mn2 pairs at 2.95 Å, 3/4 at 4.88 Å and half of the Mn2–Mn2 pairs at 4.95 Å", "energy_meV_per_magnetic_atom": 8.7}, {"order": "spins opposed in all of the Mn2–Mn2 pairs at 2.85 Å, half of the Mn1–Mn2 pairs at 2.95 Å, half at 4.88 Å and all of the Mn2–Mn2 pairs at 4.95 Å", "energy_meV_per_magnetic_atom": 21}]}, "structure": {"cell": {"a": 9.892, "b": 5.705, "c": 5.7, "beta": 122.37}, "sites": [["Li", "4i", 0.3875, 0, 0.1317], ["Mn", "2a", 0, 0, 0], ["Mn", "4f", 0.25, 0.25, 0.5], ["Al", "2c", 0, 0, 0.5], ["O", "4i", 0.231, 0, 0.7083], ["O", "4i", 0.2599, 0, 0.2919], ["O", "8j", 0.0214, 0.2232, 0.2736]], "relaxed_in": "r²SCAN+U (U = 1.7 eV on Mn)", "starting_structure": "a calculated one, made by putting other elements into a structure from the Materials Project or the Crystallography Open Database and relaxing it with the learned potential PET-OMat"}, "ground_state": {"method": "r²SCAN+U", "program": "dft", "energy_above_hull_meV_per_atom": 1}, "notes_on_the_results": {"notes": ["By their coarse meshes of k-points, the list's energies can be several meV off.", "The crystal's relaxation began in space group R-3m with 14 atoms in the primitive cell, and didn't keep that symmetry.", "The magnetic order is undecided, since the lowest states are too close to rank with confidence. One of them has a net moment of 10.0 μB per formula unit, and the values are for another. Spins are parallel out to 2.95 Å, and opposed in all of the Mn1–Mn2 pairs at 4.88 Å and in all of the Mn2–Mn2 pairs at 4.95 Å.", "This is the lowest state found from ten collinear starts. The list's distances and energies, per Mn, are from rougher runs with fewer k-points, on the structure relaxed from parallel spins. With the full k-points, and relaxed only where that promised a gain, this state lies 0.7 meV per Mn below parallel spins. Relaxing this order promised next to no gain, so its structure is the one to which the parallel start relaxed. The gap depends on the order: in r²SCAN+U and on the same k-points, another state, with a net moment of 10.0 μB per formula unit, has a gap that is 0.43 eV narrower. The list leaves out further states, from +12.8 up.", "The electrons with a U may settle in several states, and this is the lowest that a search found in this cell. The orbitals with a U have less symmetry than the starting structure, and the atoms were free to follow."]}}